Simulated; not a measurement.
{"material": "CuS₂ on SiGe(110)", "family": "metallic compounds on silicon and germanium", "design": {"semiconductor": "SiGe", "face": "(110)", "contact": "CuS2"}, "name": "CuS₂ on SiGe(110)", "semiconductor": "SiGe", "semiconductor_face": "(110)", "contact": "CuS2", "contact_structure": "relaxed from COD 9000742", "contact_space_group": "Pa-3", "spin": "none, so any magnetic order is left out", "terminating_element": null, "segregated_element": null, "method": "Periodic cells of alternating semiconductor and contact, each with two interfaces and its own orientation of the contact, which takes the strain. The learned potential PET-MAD chose each cell's endings and arrangement. Our DFT code then relaxed all but the semiconductor's middle in r²SCAN (PAW, 480 eV). A barrier joins r²SCAN's Fermi level to the bulk's HSE06 band edges through the electrostatic potential in that middle, with spin–orbit coupling in the valence edge. It and the interface energy are means of the cell's two interfaces. The interface energy is against the bulk semiconductor and the strained contact, whose strain energy is the learned potential's, at the chemical potentials given, which are in the middle of any range that is left free, and against the pure element for any added atoms. That with no reservoir has each cell at the potentials that favour it least, of those that the two crystals allow. A relaxation has settled once its forces are under 0.12 eV/Å and the next step promises under 0.03 eV, or once they are under 0.35 eV/Å and two steps have gained under 0.03 eV.", "check_against_measurements": {"summary": "This method failed its comparison with measurements on such contacts. Against published barriers of 12 compound contacts on Si and Ge, half of them sputtered nitrides and most with one reading, it was 0.30 eV off (root mean square). The difference between two contacts was 0.36 eV off, which is worse than the 0.26 eV of predicting none, and had the right sign in only 7 of 18 pairs that differ by 0.2 eV or more. Three of the nitrides, including the worst miss, had an amorphous layer at the interface, which the calculation lacks, but it fails without them too. SiGe and interface energies are unchecked. So these values are this method's, and aren't known to be a real contact's.", "properties": {}}, "notes": ["every interface is clean and at 0 K; the search lets the outer 3 to 4 Å of each crystal mix, which for a reactive metal can take up most or all of the contact, as that may be only 11 Å thick", "the search is short and can miss the lowest arrangement, and the barriers have no image lowering or band bending", "the k-mesh is shifted to leave out the zone's centre, so states at a band's very edge aren't sampled; a negative barrier means that the Fermi level lies in the band, and its size is rough", "VASP supplied the band edges' small steps from the k-mesh to the true extrema, and the spin–orbit shift", "SiGe is an ordered crystal, which stands for the alloy with equal parts"], "caution": "Some of these results are doubtful; see the notes after them.", "electron_barrier_eV": 0.34, "hole_barrier_eV": 0.7, "hse06_band_gap_eV": 1.03, "interface_energy_J_per_m2": -0.26, "interface_energy_with_no_reservoir_J_per_m2": -0.1, "values_are": "means over the cells", "cells_without_a_result": 0, "barrier_standard_error_eV": 0.08, "barrier_standard_error_is": "from the 0.14 eV by which such a contact's cells usually scatter", "chemical_potentials_against_the_elements_eV": {"Si": 0.01, "Ge": 0.01, "Cu": -0.28, "S": -0.14}, "cells": [{"contact_face": "(100)", "contact_strains_percent": [1.7, -4.2], "area_angstrom2": 65.2, "formula": "Cu16Ge39S42Si40", "electron_barrier_eV": 0.34, "hole_barrier_eV": 0.7, "interface_energy_J_per_m2": -0.37, "k_mesh": [6, 2, 1], "largest_force_eV_per_angstrom": 0.097, "relaxation_settled": true, "thickest_mixed_layer_angstrom": 0.9, "contact_atoms": 58, "contact_atoms_over_3.6_angstrom_from_the_semiconductors": 44, "structure_from_the_learned_potential": {"lattice_angstrom": [[0.0, 5.545, 0.0], [-11.762, 0.0, 0.0], [3.307, -2.232, 42.403]], "species": ["S", "S", "Cu", "Cu", "S", "Cu", "S", "Cu", "S", "S", "S", "S", "S", "S", "Ge", "Si", "S", "S", "Si", "Si", "Ge", "Ge", "Si", "Ge", "Ge", "Ge", "Si", "Si", "Si", "Ge", "Si", "Si", "Si", "Ge", "Ge", "Ge", "Si", "Si", "Si", "Ge", "Ge", "Ge", "Si", "Si", "Si", "Ge", "Ge", "Ge", "Si", "Si", "Si", "Ge", "Ge", "Ge", "Si", "Si", "Si", "Ge", "Ge", "Ge", "Si", "Si", "Si", "Ge", "Ge", "Ge", "Si", "Si", "Si", "Ge", "Ge", "Ge", "Si", "Si", "Si", "Ge", "Ge", "Ge", "Ge", "Ge", "Ge", "Si", "Si", "Si", "Si", "Ge", "Si", "Ge", "Si", "Ge", "S", "Si", "Ge", "Ge", "Si", "Si", "S", "S", "S", "S", "S", "S", "S", "S", "S", "Cu", "Cu", "Cu", "Cu", "S", "S", "S", "S", "S", "S", "S", "S", "Cu", "Cu", "Cu", "Cu", "S", "S", "S", "S", "S", "S", "S", "S", "Cu", "Cu", "Cu", "Cu", "S", "S", "S", "S"], "cartesian_positions_angstrom": [[-10.068, 2.331, -17.229], [-4.21, 2.341, -17.258], [-10.904, 0.139, -17.032], [-4.888, 0.11, -16.958], [-7.102, 0.718, -16.826], [-7.682, 2.892, -16.89], [-1.277, 0.857, -16.75], [-1.799, 3.055, -16.83], [-5.427, 3.541, -16.181], [-11.249, 3.596, -16.149], [-2.659, 5.065, -16.011], [-8.135, 5.029, -15.517], [-2.614, 2.091, -13.696], [-9.512, 1.757, -13.641], [-2.523, 5.388, -13.658], [-7.849, 0.408, -13.545], [-5.932, 1.407, -13.525], [-0.297, 5.251, -13.477], [-5.905, 2.855, -11.899], [-9.706, 2.804, -11.775], [-7.84, 4.294, -11.785], [-3.857, 4.212, -11.774], [-2.059, 2.668, -11.699], [-0.046, 3.958, -11.69], [-5.874, 1.511, -9.844], [-9.783, 1.377, -9.829], [-3.983, 5.579, -9.82], [-11.731, 5.477, -9.816], [-7.791, 5.603, -9.799], [-1.959, 1.274, -9.78], [-1.958, 2.764, -7.878], [-9.792, 2.767, -7.86], [-5.883, 2.793, -7.831], [-3.928, 4.164, -7.863], [-7.833, 4.18, -7.849], [-11.748, 4.148, -7.828], [-0.001, 0.004, -5.88], [-7.843, 0.002, -5.878], [-3.914, -0.001, -5.89], [-1.96, 1.395, -5.894], [-9.796, 1.388, -5.887], [-5.878, 1.382, -5.884], [-9.802, 2.772, -3.921], [-5.881, 2.772, -3.921], [-1.96, 2.772, -3.921], [0.0, 4.158, -3.921], [-7.841, 4.158, -3.921], [-3.921, 4.158, -3.921], [-7.841, 0.0, -1.96], [-3.921, 0.0, -1.96], [0.0, 0.0, -1.96], [-9.802, 1.386, -1.96], [-5.881, 1.386, -1.96], [-1.96, 1.386, -1.96], [-5.881, 2.772, 0.0], [-1.96, 2.772, 0.0], [-9.802, 2.772, 0.0], [-7.841, 4.158, 0.0], [-3.921, 4.158, 0.0], [0.0, 4.158, 0.0], [-3.921, 0.0, 1.96], [0.0, 0.0, 1.96], [-7.841, 0.0, 1.96], [-5.881, 1.386, 1.96], [-1.96, 1.386, 1.96], [-9.802, 1.386, 1.96], [-1.96, 2.772, 3.921], [-9.802, 2.772, 3.921], [-5.881, 2.772, 3.921], [-3.921, 4.158, 3.921], [0.0, 4.158, 3.921], [-7.841, 4.158, 3.921], [0.009, -0.002, 5.899], [-7.861, -0.011, 5.892], [-3.92, 0.028, 5.827], [-1.945, 1.394, 5.895], [-9.797, 1.4, 5.915], [-5.904, 1.382, 5.89], [-3.929, 4.146, 7.712], [-11.743, 4.135, 7.859], [-7.85, 4.182, 7.887], [-5.894, 2.799, 7.844], [-1.949, 2.77, 7.878], [-9.811, 2.738, 7.94], [-3.971, 5.621, 9.559], [-1.936, 1.289, 9.766], [-7.809, 0.11, 9.822], [-5.85, 1.529, 9.873], [-0.028, 5.371, 9.912], [-9.875, 1.354, 9.936], [-3.627, 4.309, 11.192], [-5.109, 2.878, 11.804], [-8.063, 4.484, 11.891], [-0.602, 4.139, 12.042], [-1.961, 1.998, 12.06], [-9.432, 2.409, 12.092], [-3.837, 1.768, 13.094], [-6.326, 3.885, 13.185], [-0.883, 0.527, 13.216], [-8.599, 0.776, 13.216], [-10.778, 3.317, 13.455], [-2.182, 4.028, 16.158], [-5.144, 5.583, 16.189], [-8.098, 4.033, 16.201], [-11.014, 5.597, 16.234], [-1.531, 0.564, 16.969], [-4.468, 3.505, 16.956], [-7.41, 0.564, 16.98], [-10.36, 3.504, 16.978], [-6.841, 2.821, 17.254], [-0.954, 2.822, 17.252], [-3.89, 1.245, 17.254], [-9.768, 1.248, 17.301], [-3.823, 4.016, 19.197], [-9.7, 4.017, 19.215], [-0.888, 5.597, 19.233], [-6.764, 5.596, 19.236], [-1.505, 3.401, 19.72], [-7.375, 3.4, 19.743], [-10.298, 0.659, 19.77], [-4.418, 0.659, 19.749], [-2.09, 1.232, 20.372], [-7.959, 1.231, 20.383], [-10.927, 2.828, 20.316], [-5.038, 2.826, 20.316], [-2.112, 4.024, 22.164], [-7.975, 4.021, 22.178], [-10.893, 5.615, 22.175], [-5.021, 5.608, 22.17], [-1.483, 0.652, 22.764], [-7.342, 0.648, 22.772], [-10.314, 3.408, 22.586], [-4.439, 3.407, 22.618], [-0.867, 2.854, 23.27], [-6.737, 2.854, 23.306], [-3.845, 1.265, 23.337], [-9.706, 1.278, 23.32]]}, "structure_relaxed_in_r2scan": {"lattice_angstrom": [[0.0, 5.545, 0.0], [-11.762, 0.0, 0.0], [3.341, -2.25, 42.581]], "species": ["S", "S", "Cu", "Cu", "S", "Cu", "S", "Cu", "S", "S", "S", "S", "S", "S", "Ge", "Si", "S", "S", "Si", "Si", "Ge", "Ge", "Si", "Ge", "Ge", "Ge", "Si", "Si", "Si", "Ge", "Si", "Si", "Si", "Ge", "Ge", "Ge", "Si", "Si", "Si", "Ge", "Ge", "Ge", "Si", "Si", "Si", "Ge", "Ge", "Ge", "Si", "Si", "Si", "Ge", "Ge", "Ge", "Si", "Si", "Si", "Ge", "Ge", "Ge", "Si", "Si", "Si", "Ge", "Ge", "Ge", "Si", "Si", "Si", "Ge", "Ge", "Ge", "Si", "Si", "Si", "Ge", "Ge", "Ge", "Ge", "Ge", "Ge", "Si", "Si", "Si", "Si", "Ge", "Si", "Ge", "Si", "Ge", "S", "Si", "Ge", "Ge", "Si", "Si", "S", "S", "S", "S", "S", "S", "S", "S", "S", "Cu", "Cu", "Cu", "Cu", "S", "S", "S", "S", "S", "S", "S", "S", "Cu", "Cu", "Cu", "Cu", "S", "S", "S", "S", "S", "S", "S", "S", "Cu", "Cu", "Cu", "Cu", "S", "S", "S", "S"], "cartesian_positions_angstrom": [[-10.037, 2.339, -17.298], [-4.174, 2.352, -17.366], [-10.934, 0.18, -17.173], [-4.856, 0.134, -17.024], [-7.059, 0.767, -16.737], [-7.676, 2.928, -16.922], [-1.18, 0.959, -16.467], [-1.841, 3.086, -16.981], [-5.385, 3.573, -16.278], [-11.228, 3.644, -16.29], [-2.606, 5.094, -16.041], [-8.083, 5.01, -15.499], [-2.694, 2.064, -13.643], [-9.51, 1.749, -13.647], [-2.554, 5.332, -13.662], [-7.852, 0.396, -13.524], [-5.936, 1.385, -13.481], [-0.319, 5.293, -13.394], [-5.92, 2.836, -11.858], [-9.713, 2.783, -11.768], [-7.854, 4.281, -11.774], [-3.875, 4.186, -11.748], [-2.076, 2.648, -11.674], [-0.056, 3.927, -11.667], [-5.885, 1.498, -9.82], [-9.795, 1.364, -9.821], [-3.992, 5.567, -9.792], [-11.736, 5.454, -9.797], [-7.8, 5.582, -9.773], [-1.963, 1.258, -9.768], [-1.959, 2.759, -7.87], [-9.796, 2.76, -7.854], [-5.888, 2.788, -7.816], [-3.934, 4.154, -7.848], [-7.839, 4.169, -7.829], [-11.751, 4.139, -7.811], [-0.001, 0.001, -5.874], [-7.844, 0.0, -5.872], [-3.914, -0.005, -5.885], [-1.963, 1.392, -5.888], [-9.798, 1.386, -5.883], [-5.88, 1.377, -5.877], [-9.802, 2.772, -3.921], [-5.881, 2.772, -3.921], [-1.96, 2.772, -3.921], [0.0, 4.158, -3.921], [-7.841, 4.158, -3.921], [-3.921, 4.158, -3.921], [-7.841, 0.0, -1.96], [-3.921, 0.0, -1.96], [0.0, 0.0, -1.96], [-9.802, 1.386, -1.96], [-5.881, 1.386, -1.96], [-1.96, 1.386, -1.96], [-5.881, 2.772, 0.0], [-1.96, 2.772, 0.0], [-9.802, 2.772, 0.0], [-7.841, 4.158, 0.0], [-3.921, 4.158, 0.0], [0.0, 4.158, 0.0], [-3.921, 0.0, 1.96], [0.0, 0.0, 1.96], [-7.841, 0.0, 1.96], [-5.881, 1.386, 1.96], [-1.96, 1.386, 1.96], [-9.802, 1.386, 1.96], [-1.96, 2.772, 3.921], [-9.802, 2.772, 3.921], [-5.881, 2.772, 3.921], [-3.921, 4.158, 3.921], [0.0, 4.158, 3.921], [-7.841, 4.158, 3.921], [0.01, -0.0, 5.895], [-7.861, -0.014, 5.888], [-3.922, 0.028, 5.826], [-1.95, 1.394, 5.89], [-9.796, 1.399, 5.908], [-5.907, 1.381, 5.887], [-3.937, 4.15, 7.714], [-11.746, 4.132, 7.844], [-7.85, 4.185, 7.883], [-5.895, 2.801, 7.83], [-1.952, 2.782, 7.858], [-9.81, 2.742, 7.919], [-3.973, 5.612, 9.559], [-1.944, 1.292, 9.739], [-7.798, 0.106, 9.808], [-5.845, 1.542, 9.871], [-0.035, 5.365, 9.884], [-9.879, 1.346, 9.912], [-3.612, 4.333, 11.213], [-5.097, 2.902, 11.796], [-8.088, 4.476, 11.865], [-0.586, 4.126, 12.018], [-1.933, 1.982, 12.035], [-9.438, 2.396, 12.068], [-3.806, 1.802, 13.082], [-6.359, 3.859, 13.163], [-0.867, 0.516, 13.184], [-8.55, 0.79, 13.169], [-10.759, 3.327, 13.442], [-2.166, 4.056, 16.126], [-5.128, 5.561, 16.174], [-8.084, 4.069, 16.17], [-11.009, 5.578, 16.24], [-1.503, 0.585, 16.917], [-4.445, 3.487, 16.905], [-7.37, 0.584, 16.924], [-10.336, 3.49, 16.95], [-6.821, 2.822, 17.177], [-0.952, 2.826, 17.212], [-3.877, 1.252, 17.2], [-9.764, 1.259, 17.269], [-3.824, 4.03, 19.192], [-9.695, 4.031, 19.217], [-0.915, 5.59, 19.257], [-6.781, 5.592, 19.245], [-1.525, 3.421, 19.749], [-7.383, 3.434, 19.794], [-10.316, 0.636, 19.813], [-4.441, 0.635, 19.805], [-2.098, 1.253, 20.38], [-7.964, 1.26, 20.371], [-10.944, 2.802, 20.279], [-5.053, 2.802, 20.281], [-2.13, 4.029, 22.24], [-7.993, 4.027, 22.232], [-10.889, 5.586, 22.244], [-5.023, 5.59, 22.254], [-1.488, 0.657, 22.812], [-7.348, 0.663, 22.772], [-10.31, 3.366, 22.506], [-4.431, 3.368, 22.531], [-0.868, 2.849, 23.32], [-6.747, 2.852, 23.344], [-3.87, 1.287, 23.415], [-9.714, 1.302, 23.37]]}}, {"contact_face": "(100)", "contact_strains_percent": [1.7, -4.2], "area_angstrom2": 65.2, "formula": "Cu20Ge39S49Si40", "electron_barrier_eV": 0.26, "hole_barrier_eV": 0.77, "interface_energy_J_per_m2": -0.17, "rough_electron_barriers_at_the_semiconductors_upper_and_lower_faces_from_the_field_in_its_middle_eV": [0.18, 0.34], "k_mesh": [6, 2, 1], "largest_force_eV_per_angstrom": 0.038, "relaxation_settled": true, "thickest_mixed_layer_angstrom": 4.6, "contact_atoms": 69, "contact_atoms_over_3.6_angstrom_from_the_semiconductors": 50, "structure_from_the_learned_potential": {"lattice_angstrom": [[0.0, 5.545, 0.0], [-11.762, 0.0, 0.0], [-5.36, -0.679, 45.635]], "species": ["S", "Cu", "S", "S", "Cu", "Cu", "Cu", "S", "S", "S", "S", "S", "Si", "S", "S", "S", "S", "Si", "Si", "Ge", "Ge", "Si", "Ge", "Si", "Ge", "Si", "Si", "Ge", "Si", "Si", "Ge", "Ge", "Si", "Ge", "Si", "Si", "Si", "Ge", "Ge", "Ge", "Si", "Si", "Si", "Ge", "Ge", "Ge", "Si", "Si", "Si", "Ge", "Ge", "Ge", "Si", "Si", "Si", "Ge", "Ge", "Ge", "Si", "Si", "Si", "Ge", "Ge", "Ge", "Si", "Si", "Si", "Ge", "Ge", "Ge", "Si", "Si", "Si", "Ge", "Ge", "Ge", "Ge", "Si", "Ge", "Si", "Ge", "Si", "Si", "Ge", "Ge", "Si", "Si", "Ge", "S", "Si", "Ge", "Ge", "Si", "Si", "S", "S", "S", "S", "Ge", "S", "Ge", "S", "S", "S", "Cu", "Cu", "Cu", "Cu", "S", "S", "S", "S", "S", "S", "S", "S", "Cu", "Cu", "Cu", "Cu", "S", "S", "S", "S", "S", "S", "S", "S", "Cu", "Cu", "Cu", "Cu", "S", "S", "S", "S", "S", "S", "S", "S", "Cu", "Cu", "Cu", "Cu", "S", "S", "S", "S"], "cartesian_positions_angstrom": [[-2.46, 2.09, -17.257], [-8.854, 0.322, -17.194], [-0.438, 4.83, -17.292], [-8.174, 2.481, -16.976], [-2.722, 5.358, -17.074], [-0.151, 2.551, -17.114], [-5.816, 2.951, -16.764], [-6.745, 5.092, -16.648], [-10.98, 0.618, -16.276], [-3.583, 3.456, -16.167], [-5.795, 0.929, -15.4], [-8.725, 2.717, -15.021], [-7.37, 1.406, -13.921], [-8.873, 5.572, -13.38], [-2.642, 0.691, -13.25], [-5.214, 3.992, -13.127], [0.012, 2.83, -12.854], [-6.535, 2.663, -12.09], [-1.898, 2.284, -11.997], [-3.326, 4.412, -11.957], [-8.393, 4.214, -11.645], [-10.626, 3.439, -11.123], [-5.918, 1.425, -10.029], [-3.885, 5.564, -9.901], [-1.828, 1.246, -9.826], [-7.952, 0.149, -9.821], [-11.605, 5.303, -9.796], [-9.971, 1.513, -9.717], [-5.901, 2.785, -7.989], [-1.911, 2.732, -7.905], [-3.91, 4.135, -7.94], [-7.859, 4.213, -7.879], [-9.807, 2.783, -7.723], [0.012, 4.154, -7.723], [-0.02, 0.037, -5.835], [-7.807, -0.004, -5.882], [-3.93, -0.025, -5.931], [-1.987, 1.395, -5.896], [-9.775, 1.356, -5.829], [-5.871, 1.418, -5.952], [-9.802, 2.772, -3.921], [-5.881, 2.772, -3.921], [-1.96, 2.772, -3.921], [0.0, 4.158, -3.921], [-7.841, 4.158, -3.921], [-3.921, 4.158, -3.921], [-7.841, 0.0, -1.96], [-3.921, 0.0, -1.96], [0.0, 0.0, -1.96], [-9.802, 1.386, -1.96], [-5.881, 1.386, -1.96], [-1.96, 1.386, -1.96], [-5.881, 2.772, 0.0], [-1.96, 2.772, 0.0], [-9.802, 2.772, 0.0], [-7.841, 4.158, 0.0], [-3.921, 4.158, 0.0], [0.0, 4.158, 0.0], [-3.921, 0.0, 1.96], [0.0, 0.0, 1.96], [-7.841, 0.0, 1.96], [-5.881, 1.386, 1.96], [-1.96, 1.386, 1.96], [-9.802, 1.386, 1.96], [-1.96, 2.772, 3.921], [-9.802, 2.772, 3.921], [-5.881, 2.772, 3.921], [-3.921, 4.158, 3.921], [0.0, 4.158, 3.921], [-7.841, 4.158, 3.921], [0.033, -0.018, 5.915], [-7.881, -0.012, 5.907], [-3.93, 0.039, 5.817], [-1.926, 1.366, 5.853], [-9.81, 1.419, 5.943], [-5.918, 1.382, 5.887], [-3.919, 4.124, 7.674], [-1.93, 2.801, 7.763], [-7.886, 4.146, 7.889], [-5.907, 2.804, 7.832], [-11.751, 4.184, 7.934], [-9.826, 2.708, 8.021], [-3.911, 0.087, 9.477], [-2.021, 1.465, 9.713], [-5.863, 1.406, 9.749], [-7.755, 5.489, 9.88], [-0.116, 5.522, 9.978], [-9.82, 1.263, 10.05], [-3.998, 4.516, 11.279], [-2.568, 2.936, 11.55], [-0.437, 3.976, 11.86], [-7.123, 4.313, 11.935], [-5.746, 2.174, 12.048], [-10.34, 2.475, 12.098], [-3.802, 2.028, 13.046], [-9.026, 3.848, 13.063], [-6.8, 0.684, 13.192], [-10.752, 1.413, 13.911], [-0.273, 5.067, 14.088], [-2.217, 5.485, 15.16], [-1.475, 2.077, 15.965], [-10.65, 4.466, 15.904], [-5.782, 4.122, 16.342], [-7.569, 1.389, 16.496], [-10.905, 2.496, 17.107], [-5.336, 2.025, 17.188], [-7.754, 4.785, 17.311], [-2.572, 4.714, 17.298], [-11.294, 0.292, 17.299], [-4.75, 5.384, 17.58], [-3.023, 2.501, 17.606], [-8.645, 2.681, 17.66], [-0.035, 2.762, 19.319], [-5.96, 2.661, 19.475], [-1.856, 5.41, 19.403], [-7.746, 5.447, 19.491], [-11.336, 4.882, 20.134], [-5.35, 4.844, 19.994], [-2.462, 2.066, 19.933], [-8.334, 2.096, 20.012], [-10.668, 1.521, 20.495], [-4.794, 1.479, 20.631], [-8.949, 4.278, 20.632], [-3.028, 4.254, 20.601], [-0.098, 4.265, 22.406], [-5.969, 4.262, 22.354], [-1.828, 1.511, 22.3], [-7.766, 1.498, 22.37], [-11.26, 2.094, 22.944], [-5.394, 2.06, 22.94], [-2.423, 4.875, 22.929], [-8.336, 4.844, 22.967], [-10.676, 5.47, 23.536], [-4.8, 5.408, 23.542], [-8.93, 2.646, 23.566], [-3.026, 2.674, 23.454], [-0.12, 2.697, 25.446], [-5.967, 2.618, 25.26], [-1.822, 5.453, 25.305], [-7.75, 5.402, 25.3], [-11.224, 4.893, 25.821], [-5.361, 4.771, 25.899], [-2.479, 2.104, 25.681], [-8.362, 2.004, 25.965], [-10.729, 1.484, 26.624], [-4.753, 1.441, 26.396], [-8.942, 4.222, 26.461], [-3.002, 4.237, 26.451]]}, "structure_relaxed_in_r2scan": {"lattice_angstrom": [[0.0, 5.545, 0.0], [-11.762, 0.0, 0.0], [-5.36, -0.733, 45.78]], "species": ["S", "Cu", "S", "S", "Cu", "Cu", "Cu", "S", "S", "S", "S", "S", "Si", "S", "S", "S", "S", "Si", "Si", "Ge", "Ge", "Si", "Ge", "Si", "Ge", "Si", "Si", "Ge", "Si", "Si", "Ge", "Ge", "Si", "Ge", "Si", "Si", "Si", "Ge", "Ge", "Ge", "Si", "Si", "Si", "Ge", "Ge", "Ge", "Si", "Si", "Si", "Ge", "Ge", "Ge", "Si", "Si", "Si", "Ge", "Ge", "Ge", "Si", "Si", "Si", "Ge", "Ge", "Ge", "Si", "Si", "Si", "Ge", "Ge", "Ge", "Si", "Si", "Si", "Ge", "Ge", "Ge", "Ge", "Si", "Ge", "Si", "Ge", "Si", "Si", "Ge", "Ge", "Si", "Si", "Ge", "S", "Si", "Ge", "Ge", "Si", "Si", "S", "S", "S", "S", "Ge", "S", "Ge", "S", "S", "S", "Cu", "Cu", "Cu", "Cu", "S", "S", "S", "S", "S", "S", "S", "S", "Cu", "Cu", "Cu", "Cu", "S", "S", "S", "S", "S", "S", "S", "S", "Cu", "Cu", "Cu", "Cu", "S", "S", "S", "S", "S", "S", "S", "S", "Cu", "Cu", "Cu", "Cu", "S", "S", "S", "S"], "cartesian_positions_angstrom": [[-2.517, 2.104, -17.37], [-8.865, 0.369, -17.161], [-0.438, 4.833, -17.339], [-8.182, 2.519, -16.933], [-2.69, 5.357, -17.174], [-0.202, 2.544, -17.191], [-5.861, 3.024, -16.796], [-6.77, 5.13, -16.58], [-11.001, 0.652, -16.34], [-3.619, 3.482, -16.265], [-5.785, 0.926, -15.332], [-8.724, 2.716, -14.958], [-7.361, 1.398, -13.886], [-8.875, 5.582, -13.328], [-2.678, 0.702, -13.2], [-5.208, 3.983, -13.101], [0.003, 2.829, -12.847], [-6.517, 2.651, -12.066], [-1.897, 2.282, -11.972], [-3.327, 4.411, -11.92], [-8.378, 4.194, -11.618], [-10.632, 3.434, -11.119], [-5.914, 1.422, -10.004], [-3.888, 5.565, -9.865], [-1.83, 1.251, -9.8], [-7.947, 0.135, -9.803], [-11.612, 5.294, -9.793], [-9.972, 1.504, -9.728], [-5.9, 2.782, -7.965], [-1.908, 2.736, -7.874], [-3.909, 4.132, -7.922], [-7.866, 4.206, -7.866], [-9.804, 2.769, -7.719], [0.02, 4.147, -7.719], [-0.014, 0.032, -5.834], [-7.812, -0.007, -5.875], [-3.927, -0.026, -5.922], [-1.985, 1.389, -5.885], [-9.776, 1.354, -5.824], [-5.873, 1.411, -5.941], [-9.802, 2.772, -3.921], [-5.881, 2.772, -3.921], [-1.96, 2.772, -3.921], [0.0, 4.158, -3.921], [-7.841, 4.158, -3.921], [-3.921, 4.158, -3.921], [-7.841, 0.0, -1.96], [-3.921, 0.0, -1.96], [0.0, 0.0, -1.96], [-9.802, 1.386, -1.96], [-5.881, 1.386, -1.96], [-1.96, 1.386, -1.96], [-5.881, 2.772, 0.0], [-1.96, 2.772, 0.0], [-9.802, 2.772, 0.0], [-7.841, 4.158, 0.0], [-3.921, 4.158, 0.0], [0.0, 4.158, 0.0], [-3.921, 0.0, 1.96], [0.0, 0.0, 1.96], [-7.841, 0.0, 1.96], [-5.881, 1.386, 1.96], [-1.96, 1.386, 1.96], [-9.802, 1.386, 1.96], [-1.96, 2.772, 3.921], [-9.802, 2.772, 3.921], [-5.881, 2.772, 3.921], [-3.921, 4.158, 3.921], [0.0, 4.158, 3.921], [-7.841, 4.158, 3.921], [0.032, -0.015, 5.904], [-7.88, -0.011, 5.899], [-3.924, 0.036, 5.816], [-1.929, 1.368, 5.851], [-9.811, 1.418, 5.933], [-5.913, 1.378, 5.879], [-3.914, 4.126, 7.675], [-1.928, 2.801, 7.756], [-7.882, 4.143, 7.872], [-5.903, 2.812, 7.803], [-11.757, 4.187, 7.916], [-9.827, 2.712, 8.0], [-3.902, 0.075, 9.477], [-2.021, 1.47, 9.713], [-5.856, 1.406, 9.713], [-7.746, 5.48, 9.852], [-0.115, 5.519, 9.951], [-9.802, 1.267, 10.028], [-4.003, 4.538, 11.3], [-2.574, 2.961, 11.531], [-0.42, 3.97, 11.848], [-7.121, 4.306, 11.906], [-5.752, 2.172, 12.006], [-10.317, 2.478, 12.076], [-3.819, 2.04, 13.026], [-9.002, 3.842, 13.046], [-6.821, 0.693, 13.136], [-10.726, 1.422, 13.883], [-0.242, 5.078, 14.062], [-2.184, 5.496, 15.095], [-1.52, 2.14, 15.855], [-10.6, 4.472, 15.858], [-5.814, 4.144, 16.313], [-7.613, 1.408, 16.464], [-10.933, 2.514, 17.036], [-5.349, 2.044, 17.151], [-7.776, 4.821, 17.291], [-2.584, 4.757, 17.274], [-11.284, 0.302, 17.23], [-4.761, 5.416, 17.534], [-3.023, 2.528, 17.494], [-8.668, 2.7, 17.621], [-0.05, 2.76, 19.264], [-5.935, 2.663, 19.478], [-1.835, 5.419, 19.398], [-7.756, 5.433, 19.491], [-11.372, 4.852, 20.156], [-5.349, 4.81, 20.071], [-2.427, 2.061, 19.947], [-8.33, 2.081, 20.013], [-10.685, 1.486, 20.423], [-4.757, 1.457, 20.609], [-8.977, 4.261, 20.609], [-2.986, 4.233, 20.594], [-0.104, 4.22, 22.478], [-5.94, 4.232, 22.384], [-1.78, 1.476, 22.388], [-7.769, 1.475, 22.38], [-11.176, 2.05, 22.77], [-5.37, 2.05, 22.967], [-2.426, 4.85, 22.919], [-8.356, 4.831, 22.971], [-10.7, 5.479, 23.582], [-4.784, 5.416, 23.561], [-8.954, 2.635, 23.545], [-2.97, 2.668, 23.52], [-0.154, 2.73, 25.693], [-5.937, 2.63, 25.291], [-1.816, 5.478, 25.442], [-7.776, 5.413, 25.324], [-11.223, 4.912, 25.862], [-5.334, 4.796, 25.87], [-2.465, 2.126, 25.795], [-8.379, 2.01, 25.973], [-10.766, 1.46, 26.786], [-4.785, 1.431, 26.461], [-8.942, 4.206, 26.474], [-2.967, 4.243, 26.583]]}}, {"contact_face": "(110)", "contact_strains_percent": [-4.2, -4.2], "area_angstrom2": 43.5, "formula": "Cu15Ge27S25Si28", "electron_barrier_eV": 0.41, "hole_barrier_eV": 0.62, "interface_energy_J_per_m2": -0.24, "rough_electron_barriers_at_the_semiconductors_upper_and_lower_faces_from_the_field_in_its_middle_eV": [0.22, 0.6], "k_mesh": [6, 4, 1], "largest_force_eV_per_angstrom": 0.066, "relaxation_settled": true, "thickest_mixed_layer_angstrom": 0.3, "contact_atoms": 40, "contact_atoms_over_3.6_angstrom_from_the_semiconductors": 29, "structure_from_the_learned_potential": {"lattice_angstrom": [[0.0, 5.545, 0.0], [-7.841, 0.0, 0.0], [-1.677, 1.704, 42.863]], "species": ["S", "Cu", "Cu", "S", "S", "Cu", "S", "Cu", "S", "S", "Si", "S", "Si", "Ge", "Ge", "Si", "Ge", "Si", "Si", "Ge", "Ge", "Si", "Ge", "Si", "Si", "Si", "Ge", "Ge", "Si", "Si", "Ge", "Ge", "Si", "Si", "Ge", "Ge", "Si", "Si", "Ge", "Ge", "Si", "Si", "Ge", "Ge", "Si", "Si", "Ge", "Ge", "Si", "Si", "Ge", "Ge", "Si", "Si", "Ge", "Ge", "Ge", "Ge", "Si", "Si", "Si", "Ge", "Si", "Ge", "S", "Si", "Ge", "S", "Cu", "Cu", "S", "S", "Cu", "S", "Cu", "Cu", "S", "S", "S", "Cu", "Cu", "S", "S", "S", "S", "Cu", "Cu", "S", "S", "S", "S", "Cu", "Cu", "S", "S"], "cartesian_positions_angstrom": [[-1.75, 5.054, -19.575], [-1.61, 2.898, -19.242], [-5.609, 2.698, -19.169], [-4.736, 0.584, -18.821], [-6.234, 4.766, -18.45], [-2.845, 5.61, -17.603], [-1.967, 2.117, -17.199], [-5.963, 4.098, -16.328], [-6.503, 1.913, -15.799], [-3.837, 4.556, -15.745], [-0.776, 2.514, -15.559], [-0.317, 4.651, -15.531], [-3.824, 0.11, -13.956], [-5.918, 1.259, -13.692], [-1.837, 1.466, -13.654], [-0.053, 5.453, -13.53], [-3.892, 4.248, -11.906], [-5.829, 2.796, -11.831], [-1.996, 2.789, -11.714], [0.003, 4.062, -11.645], [-5.844, 1.406, -9.845], [-3.923, 5.521, -9.851], [-1.98, 1.374, -9.784], [-7.824, 5.573, -9.792], [-5.876, 2.77, -7.862], [-1.957, 2.775, -7.837], [-3.92, 4.156, -7.865], [-7.831, 4.168, -7.84], [-3.92, -0.002, -5.894], [0.004, 0.003, -5.878], [-5.876, 1.389, -5.891], [-1.958, 1.386, -5.88], [-1.96, 2.772, -3.921], [-5.881, 2.772, -3.921], [-3.921, 4.158, -3.921], [0.0, 4.158, -3.921], [0.0, 0.0, -1.96], [-3.921, 0.0, -1.96], [-1.96, 1.386, -1.96], [-5.881, 1.386, -1.96], [-5.881, 2.772, 0.0], [-1.96, 2.772, 0.0], [0.0, 4.158, 0.0], [-3.921, 4.158, 0.0], [-3.921, 0.0, 1.96], [0.0, 0.0, 1.96], [-5.881, 1.386, 1.96], [-1.96, 1.386, 1.96], [-1.96, 2.772, 3.921], [-5.881, 2.772, 3.921], [-3.921, 4.158, 3.921], [0.0, 4.158, 3.921], [-0.014, 0.0, 5.873], [-3.913, 0.005, 5.88], [-1.962, 1.4, 5.914], [-5.882, 1.377, 5.875], [-0.018, 4.14, 7.812], [-3.921, 4.165, 7.838], [-5.872, 2.78, 7.822], [-1.979, 2.762, 7.925], [-7.775, 5.595, 9.707], [-5.853, 1.393, 9.76], [-3.923, 5.48, 9.842], [-1.996, 1.341, 9.916], [-7.588, 4.384, 11.462], [-6.108, 2.78, 11.681], [-4.08, 3.989, 11.762], [-2.475, 2.316, 12.035], [-6.713, 5.403, 13.53], [-0.972, 2.98, 13.55], [-6.71, 2.126, 13.579], [-4.402, 5.097, 13.656], [-2.724, 1.039, 14.263], [-1.045, 5.033, 14.415], [-3.299, 4.415, 15.652], [-7.344, 4.792, 15.927], [-3.178, 2.197, 16.105], [-5.342, 5.1, 16.764], [-0.588, 3.842, 17.684], [-4.954, 1.672, 17.632], [-1.498, 1.73, 17.689], [-2.207, 5.076, 17.65], [-5.324, 3.831, 18.402], [-7.307, 1.109, 18.89], [-2.568, 2.276, 19.78], [-7.286, 4.439, 19.742], [-3.369, 4.466, 19.728], [-4.201, 1.095, 19.778], [-7.306, 2.228, 20.584], [-1.378, 5.038, 21.062], [-4.497, 3.859, 21.817], [-1.582, 1.661, 21.864], [-5.306, 1.673, 21.918], [-6.129, 5.04, 21.821], [-1.393, 3.797, 22.705]]}, "structure_relaxed_in_r2scan": {"lattice_angstrom": [[0.0, 5.545, 0.0], [-7.841, 0.0, 0.0], [-1.667, 1.719, 42.912]], "species": ["S", "Cu", "Cu", "S", "S", "Cu", "S", "Cu", "S", "S", "Si", "S", "Si", "Ge", "Ge", "Si", "Ge", "Si", "Si", "Ge", "Ge", "Si", "Ge", "Si", "Si", "Si", "Ge", "Ge", "Si", "Si", "Ge", "Ge", "Si", "Si", "Ge", "Ge", "Si", "Si", "Ge", "Ge", "Si", "Si", "Ge", "Ge", "Si", "Si", "Ge", "Ge", "Si", "Si", "Ge", "Ge", "Si", "Si", "Ge", "Ge", "Ge", "Ge", "Si", "Si", "Si", "Ge", "Si", "Ge", "S", "Si", "Ge", "S", "Cu", "Cu", "S", "S", "Cu", "S", "Cu", "Cu", "S", "S", "S", "Cu", "Cu", "S", "S", "S", "S", "Cu", "Cu", "S", "S", "S", "S", "Cu", "Cu", "S", "S"], "cartesian_positions_angstrom": [[-1.773, 5.063, -19.564], [-1.601, 2.868, -19.267], [-5.588, 2.729, -19.09], [-4.733, 0.618, -18.824], [-6.234, 4.809, -18.465], [-2.861, 5.618, -17.572], [-1.953, 2.131, -17.196], [-5.944, 4.013, -16.412], [-6.512, 1.897, -15.779], [-3.837, 4.547, -15.735], [-0.779, 2.531, -15.545], [-0.315, 4.647, -15.526], [-3.828, 0.1, -13.941], [-5.923, 1.245, -13.658], [-1.839, 1.465, -13.658], [-0.059, 5.451, -13.517], [-3.897, 4.251, -11.892], [-5.835, 2.796, -11.808], [-2.001, 2.785, -11.705], [-0.005, 4.06, -11.641], [-5.847, 1.403, -9.833], [-3.927, 5.524, -9.838], [-1.988, 1.375, -9.781], [-7.829, 5.577, -9.794], [-5.878, 2.774, -7.855], [-1.958, 2.776, -7.838], [-3.922, 4.155, -7.859], [-7.834, 4.173, -7.842], [-3.92, -0.001, -5.892], [0.003, 0.002, -5.877], [-5.879, 1.39, -5.889], [-1.958, 1.389, -5.88], [-1.96, 2.772, -3.921], [-5.881, 2.772, -3.921], [-3.921, 4.158, -3.921], [0.0, 4.158, -3.921], [0.0, 0.0, -1.96], [-3.921, 0.0, -1.96], [-1.96, 1.386, -1.96], [-5.881, 1.386, -1.96], [-5.881, 2.772, 0.0], [-1.96, 2.772, 0.0], [0.0, 4.158, 0.0], [-3.921, 4.158, 0.0], [-3.921, 0.0, 1.96], [0.0, 0.0, 1.96], [-5.881, 1.386, 1.96], [-1.96, 1.386, 1.96], [-1.96, 2.772, 3.921], [-5.881, 2.772, 3.921], [-3.921, 4.158, 3.921], [0.0, 4.158, 3.921], [-0.006, -0.001, 5.871], [-3.913, 0.002, 5.88], [-1.96, 1.392, 5.908], [-5.88, 1.384, 5.878], [-0.019, 4.139, 7.81], [-3.917, 4.165, 7.837], [-5.863, 2.78, 7.829], [-1.974, 2.759, 7.909], [-7.77, 5.58, 9.704], [-5.85, 1.382, 9.764], [-3.907, 5.478, 9.84], [-1.985, 1.34, 9.899], [-7.613, 4.376, 11.474], [-6.108, 2.798, 11.664], [-4.067, 3.973, 11.757], [-2.499, 2.278, 12.056], [-6.733, 5.416, 13.511], [-0.986, 3.003, 13.506], [-6.711, 2.138, 13.558], [-4.427, 5.074, 13.652], [-2.736, 1.046, 14.227], [-1.055, 5.038, 14.409], [-3.257, 4.443, 15.579], [-7.353, 4.823, 15.935], [-3.204, 2.217, 16.059], [-5.352, 5.101, 16.768], [-0.602, 3.813, 17.657], [-4.894, 1.666, 17.594], [-1.532, 1.721, 17.666], [-2.226, 5.053, 17.625], [-5.333, 3.798, 18.368], [-7.334, 1.095, 18.902], [-2.557, 2.268, 19.806], [-7.288, 4.438, 19.766], [-3.358, 4.457, 19.73], [-4.203, 1.081, 19.786], [-7.314, 2.224, 20.583], [-1.349, 5.073, 21.138], [-4.493, 3.85, 21.86], [-1.578, 1.684, 21.915], [-5.295, 1.684, 21.917], [-6.116, 5.06, 21.891], [-1.341, 3.808, 22.758]]}}], "notes_on_the_results": {"notes": ["in 1 of its 3 cells the two crystals have mixed, so the interface isn't abrupt: the barrier there is that of the mixed layer found, and not of the contact's own crystal and face, and the interface energy includes the heat of that reaction, as far as this thin cell and short search let it go", "the search could add or remove atoms at the chemical potentials given, as if from a reservoir, and the interface energy includes what that gained; had the two crystals been their only source, with pure elements left over, the same cells would give −0.10 J/m², or less if those elements reacted in turn"]}, "run_times": ["structure search with the learned potential PET-MAD, 3 runs (95 to 148 atoms): 431 to 708 s each on 16 vCPUs (AMD EPYC).", "r²SCAN relaxation in our DFT code, 3 runs (95 to 148 atoms): 201 to 377 s each on 16 vCPUs (Intel Xeon).", "r²SCAN single point in our DFT code (137 atoms): 1,131 s on 16 vCPUs (Intel Xeon).", "r²SCAN single point in our DFT code, 2 runs (95 to 148 atoms): 319 to 343 s each on 16 vCPUs (Intel Xeon)."]}